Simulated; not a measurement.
{"formula": "Ba4Pu3O10", "space_group": "I4/mmm", "property": "relaxed structure and formation energy", "method": {"name": "r²SCAN", "program": "dft", "known_error": "On compounds of Pa to Cm in our tests, with or without rVV10, it missed over 50 measured formation enthalpies by 0.07 to 0.08 eV per atom and 147 volumes by 2.2% on average."}, "notes": ["A learned potential took the relaxation's first steps, and DFT finished it. No distortion of lower symmetry was looked for, except any that an order of spins or orbitals brings, so the crystal may be unstable against one.", "The values with spin–orbit coupling rest on a further run, with no atom moved and the spins started along c. All the others leave it out. With Pa to Cm we haven't tested the coupling's effect on the formation energy against measurement, and it can differ much between functionals and between programs.", "The hull is built from a list of measured and predicted phases of these elements, in the same method. Most of those were relaxed by a learned potential and then loosely by DFT, which in a few left the potential's cell as it was.", "In our tests the cohesive energies of Th to Cm missed by up to 1 eV per atom.", "The density takes Pu's mass number as 244.", "A label such as Ba1 counts that element's sites, in the structure's order.", "The formation energy is relative to bcc Ba, distorted δ-Pu (not its usual form, antiferromagnetic in r²SCAN, unlike the real metal) and O₂ molecules.", "Our list of phases has no other structure of this formula, so none was compared.", "A partly filled 5f shell has several states in r²SCAN, and a calculation can end in one that is up to 0.1 eV per atom above the lowest, with another gap and another ranking of the magnetic orders.", "The moments on plutonium are the spins alone, without the orbital moment, which opposes the spin and is usually as large or larger. The real moments on plutonium, and their order, may be quite different, or they may vanish.", "Plutonium has no stable isotope, so this crystal is radioactive.", "Its gap is called direct or indirect in the zone of the magnetic cell, which is twice as large as the crystal's primitive cell and folds its bands. r²SCAN puts the filled 5f levels of plutonium too high and the empty ones too low, so the real gap may be much wider than r²SCAN's, as it was by 1.5 to 2 eV in our tests of three dioxides.", "With spin–orbit coupling a gap in r²SCAN is usually too narrow, so it needn't be nearer the real one than the gap without.", "r²SCAN can choose the wrong magnetic order, or give one to a crystal that really has none."], "caution": "Some of these results are doubtful; see the notes after them.", "values": {"formation_energy_eV_per_atom": -3.242, "energy_above_hull_meV_per_atom": 34, "cohesive_energy_eV_per_atom": 5.96, "band_gap_eV": 1.11, "gap_is_direct": false, "least_direct_gap_eV": 1.13, "density_g_per_cm3": 8.0, "volume_Å3_per_atom": 17.61, "magnetic_order": "antiferromagnetic", "kind_of_order_is_decided_in_this_method": true, "net_moment_μB_per_formula_unit": 0.0, "formation_energy_with_spin_orbit_eV_per_atom": -3.266, "band_gap_with_spin_orbit_eV": 0.83, "dimensions_of_bonding": 3, "is_polar": false, "nearest_neighbours_Å": {"Pu–O": 2.19, "Ba–O": 2.54}, "neighbours": {"Ba1": "9 O (1 at 2.54, 4 at 2.95 and 4 at 3.12 Å)", "Ba2": "12 O (4 at 3.09 and 8 at 3.11 Å) [BaO₁₂ cuboctahedron]", "Pu1 and Pu2": "6 O at 2.19 to 2.21 Å [PuO₆ octahedron]", "O1, O2 and O4": "2 Pu at 2.19 to 2.21 Å (178 to 180° apart) and 4 Ba at 2.95 to 3.11 Å", "O3": "1 Pu at 2.19 Å and 5 Ba (1 at 2.54 and 4 at 3.12 Å)"}, "shortest_distances_of_other_pairs_Å": {"Ba–Pu": 3.66}, "lowest_mixture_of_other_formulas": [{"formula": "Ba3Pu2O7", "space_group": "Cmcm", "share_of_atoms": 0.706, "formation_energy_eV_per_atom": -3.249, "structure_is_by_analogy": true}, {"formula": "BaPuO3", "space_group": "Pnma", "share_of_atoms": 0.294, "formation_energy_eV_per_atom": -3.34, "structure_is_from": "the Materials Project"}], "energy_above_that_mixture_meV_per_atom": 34}, "structure": {"cell": {"a": 4.4, "c": 30.918}, "sites": [["Ba", "4e", 0, 0, 0.2955], ["Ba", "4e", 0, 0, 0.4298], ["Pu", "2a", 0, 0, 0], ["Pu", "4e", 0, 0, 0.1423], ["O", "4c", 0, 0.5, 0], ["O", "4e", 0, 0, 0.071], ["O", "4e", 0, 0, 0.2133], ["O", "8g", 0, 0.5, 0.141]], "relaxed_in": "r²SCAN", "before_relaxation": {"source": "a calculated one from the Alexandria database", "space_group": "I4/mmm", "cell": {"a": 4.419, "c": 31.193}, "sites": [["Ba", "4e", 0, 0, 0.2956], ["Ba", "4e", 0, 0, 0.4302], ["Pu", "2a", 0, 0, 0], ["Pu", "4e", 0, 0, 0.1416], ["O", "4c", 0, 0.5, 0], ["O", "4e", 0, 0, 0.0709], ["O", "4e", 0, 0, 0.2124], ["O", "8g", 0, 0.5, 0.1409]]}}, "notes_on_the_results": {"notes": ["Through its 9 O, Ba1 shares faces with 5 Ba and 4 Pu, edges with 4 Ba, and corners with 8 Ba and 1 Pu. Through its 12 O, Ba2 shares faces with 6 Ba and 8 Pu, and corners with 12 Ba. Through its 6 O, Pu1 shares faces with 8 Ba, and corners with 6 Pu (Pu–O–Pu 180°). Through its 6 O, Pu2 shares faces with 8 Ba, and corners with 1 Ba and 5 Pu (Pu–O–Pu 178 to 180°).", "The relaxed crystal is itself among the listed phases, one from Alexandria.", "Its band edges weren't searched for again with spin–orbit coupling, so its gap with that may be too wide.", "A run with spin–orbit coupling can settle in several states, so it was started both afresh and from the saved density of a run without the coupling. The start from the density gives the values with the coupling, since it ended 77 meV per Pu atom below the fresh start, which had a gap of 0.58 eV. These starts can't rule out a still lower state. Each run that read the density was on the DFT code, and its time includes a repeat of the run that saved it."]}, "run_times": {"relaxation_and_ground_state": ["The learned potential PET-OMat, first guess at the structure, which DFT may not use (17 atoms): 8 s on 4 vCPUs (AMD EPYC).", "r²SCAN single point, 7 runs (17 atoms, spin-polarised): from 29 s (49 k-points) to 70 s (144 k-points) on 4 vCPUs (AMD EPYC), summing to 5.1 min.", "r²SCAN single point, 9 runs (spin-polarised): from 14 s (17 atoms, 200 k-points, light settings) to 2.0 min (34 atoms, 60 k-points) on 16 vCPUs, summing to 6.3 min.", "r²SCAN relaxation (17 atoms, 81 k-points, spin-polarised, 6 steps): 41 s on 16 vCPUs (AMD EPYC).", "r²SCAN single point with band energies, 3 runs (34 atoms, spin-polarised): from 2.0 min (24 k-points, bands at 11 k-points) to 2.6 min (60 k-points, bands at 39 k-points) on 16 vCPUs (Intel Xeon), summing to 6.7 min.", "r²SCAN+SOC single point with band energies, 2 runs (34 atoms, 24 k-points, bands at 11 k-points): 17 to 18 min each on 16 vCPUs (Intel Xeon).", "Together these used 13 vCPU-hours."]}}